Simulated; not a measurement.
{"formula": "C13H12Cl3N3Zn", "space_group": "P-1", "property": "refractive index and optical absorption", "method": {"name": "r²SCAN+rVV10 by independent particles, moved to HSE06's gap, without excitons, local fields, phonons or spin–orbit coupling", "program": "dft", "known_error": "In our tests on three crystals of molecules or rare-gas atoms the refractive index was 6 to 9% too high, partly because their relaxed cells are denser than the measured ones."}, "notes": ["Local fields, which are strong in a molecule or a molecular ion, would lower the index most along its bonds, and can halve the birefringence.", "The onsets rest on HSE06's gap, which is too narrow in such crystals, and leave out excitons, which lower a real edge and so take back much of that error, or reverse it. In our two tests, that gap lay 0.3 and 0.4 eV above the measured edge of absorption.", "Coordinates of k are in the reciprocal axes of the conventional cell."], "caution": "The crystal's structure or ground state is in some doubt; see the notes after the results.", "values": {"refractive_index_at_long_wavelengths": 1.99, "electronic_permittivity": 3.95, "refractive_index_at_589_nm": 2.24, "refractive_index_at_589_nm_by_polarisation": {"at 8° from a": 1.63, "at 32° from b": 1.96, "at 35° from c": 2.93}, "birefringence_at_long_wavelengths": 0.807, "birefringence_at_589_nm": 1.298, "abbe_number": null, "onset_of_direct_absorption_at_1_per_μm_eV": 2.47, "onset_above_band_gap_eV": 0.01, "onset_of_direct_absorption_at_10_per_μm_eV": 2.61, "direct_absorption_at_589_nm_per_μm": 0, "efficiency_of_an_ideal_solar_cell_0.5_μm_thick_by_direct_absorption_percent": 12.9}, "structure": {"cell": {"a": 6.56, "b": 9.527, "c": 12.057, "alpha": 85.92, "beta": 75.62, "gamma": 75.28}, "sites": [["N", "2i", 0.1965, 0.3267, 0.2871], ["N", "2i", 0.2481, 0.9541, 0.6324], ["N", "2i", 0.2361, 0.6231, 0.9521], ["H", "2i", 0.1664, 0.575, 0.1735], ["H", "2i", 0.2069, 0.2278, 0.3249], ["H", "2i", 0.1934, 0.7114, 0.0045], ["H", "2i", 0.206, 0.8781, 0.8515], ["H", "2i", 0.1439, 0.4149, 0.338], ["H", "2i", 0.2764, 0.9535, 0.545], ["H", "2i", 0.3067, 0.1094, 0.1441], ["H", "2i", 0.3303, 0.7133, 0.5124], ["H", "2i", 0.3607, 0.9995, 0.6516], ["H", "2i", 0.3754, 0.1312, 0.9346], ["H", "2i", 0.388, 0.2917, 0.759], ["H", "2i", 0.3781, 0.4621, 0.5891], ["Zn", "2i", 0.0373, 0.8849, 0.3114], ["C", "2i", 0.2138, 0.4786, 0.1214], ["C", "2i", 0.2471, 0.7876, 0.7938], ["C", "2i", 0.2338, 0.3414, 0.1731], ["C", "2i", 0.2537, 0.4905, 0.0033], ["C", "2i", 0.2716, 0.8097, 0.6775], ["C", "2i", 0.2692, 0.6461, 0.8374], ["C", "2i", 0.2951, 0.2149, 0.1027], ["C", "2i", 0.3184, 0.6921, 0.6029], ["C", "2i", 0.3137, 0.3655, 0.9313], ["C", "2i", 0.323, 0.5251, 0.7641], ["C", "2i", 0.3323, 0.2271, 0.9869], ["C", "2i", 0.3458, 0.3855, 0.8139], ["C", "2i", 0.3453, 0.5528, 0.6456], ["Cl", "2i", 0.0283, 0.3134, 0.5934], ["Cl", "2i", 0.0947, 0.885, 0.1209], ["Cl", "2i", 0.3075, 0.9649, 0.3543]], "relaxed_in": "r²SCAN+rVV10", "starting_structure": "a measured one from the Crystallography Open Database"}, "ground_state": {"method": "r²SCAN+rVV10", "program": "dft", "energy_above_hull_meV_per_atom": 152, "magnetic_order": "none"}, "notes_on_the_results": {"notes": ["Every transition is moved up by 0.55 eV, which makes the least direct gap 2.46 eV, as in HSE06. That is also its band gap.", "The transition across r²SCAN+rVV10's least direct gap, at the zone-boundary point k = (0, 0.5, 0.5), is forbidden or nearly so: its Kane energy 2|p|²/m is under 0.01 eV. The first transition at that point whose mean Kane energy is 1 eV or more lies 0.41 eV higher.", "Some polarisation reaches 1 per μm at 2.46 eV, and each has done so by 3.00 eV. But they don't all reach it at once until 4.13 eV.", "Up to 9 eV, the mean ε₂, smoothed by 0.1 eV, has peaks of 5.7 at 2.8 eV, 3.5 at 5.0 eV and 1.4 at 6.5 eV.", "The mean index rises by 0.6033 from 656 to 486 nm, for an Abbe number of 2.1, which doesn't count, since the crystal absorbs at or near those wavelengths.", "Sunlight (AM1.5G) offers 6.7 mA/cm² above the band gap of 2.46 eV, of which a film 500 nm thick on a mirror, with no reflection at its front, absorbs 6.5. With only the radiative loss of a perfect absorber with that gap, a film's efficiency would be 12.9%.", "The remaining notes are on the crystal's structure and ground state.", "In our tests on crystals of molecules, so narrow a gap in r²SCAN+rVV10 was typically 25 to 40% narrower than HSE06's, which may itself be too narrow."]}, "run_times": {"this_property": ["HSE06 single point with band energies (64 atoms, 18 k-points, bands at 6 k-points): 40 s on 32 vCPUs (Intel Xeon).", "r²SCAN+rVV10 single point with independent-particle optics (64 atoms, 30 k-points, 276 bands, k·p interpolation between the k-points): 64 s on 16 vCPUs (Intel Xeon).", "r²SCAN+rVV10 single point with independent-particle optics (64 atoms, 30 k-points, 1 k-point for the optics, 85 empty bands): 48 s on 16 vCPUs (Intel Xeon).", "Together these used 51 vCPU-minutes."]}}